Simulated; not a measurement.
{"formula": "WFeP2", "space_group": "P6_3/mmc", "property": "magnetic moments under pressure", "method": {"name": "r²SCAN, from cells of slightly less and more volume with the shape and atoms relaxed, at 0 K", "program": "dft", "known_error": "In our tests of r²SCAN on three strongly magnetic metals, the net moment's fall with pressure was within 12% of the measured one in two of them, but three times too small in YFe₂, and in 29 crystals whose d ln m/d ln V was 1 or more, another meta-GGA found no magnetic order in half, and typically differed by a factor of two in the rest."}, "notes": ["The values leave out spin–orbit coupling.", "The remaining notes are on the crystal's structure and ground state.", "r²SCAN puts the magnetic metals Cr, Fe and Co too low in energy beside many of their compounds, so one that has been made can seem unstable, most of all where that element is among its competing phases.", "r²SCAN can give a metal moments that are too large, or that the real one lacks, and can choose the wrong order."], "values": {"log_moment_slope_with_log_volume": 1.75, "hydrostatic_bulk_modulus_GPa": 193}, "structure": {"cell": {"a": 3.241, "c": 11.816}, "sites": [["W", "2b", 0, 0, 0.25], ["Fe", "2a", 0, 0, 0], ["P", "4f", "1/3", "2/3", 0.1163]], "relaxed_in": "r²SCAN", "starting_structure": "a calculated one from the Alexandria database"}, "ground_state": {"method": "r²SCAN", "program": "dft", "energy_above_hull_meV_per_atom": 25, "magnetic_order": "antiferromagnetic"}, "notes_on_the_results": {"notes": ["With 2% less and more volume (steps of 0.02 in ln V), and the shape and atoms relaxed, in the same magnetic order, the pressure changes by +4.06 and −3.67 GPa, which is a bulk modulus of 193 GPa. Each 1% of volume changes a by 0.38% and c by 0.25%.", "The integral of the spin density's size, which is 0.52 μB per atom, changes by −3.41% when squeezed and by +3.57% when stretched, so d ln m/d ln V is 1.75."]}, "run_times": {"this_property": ["r²SCAN relaxation in a fixed cell, 5 runs (8 atoms, 1,125 k-points, spin-polarised): from 11 s (1 step) to 23 s (3 steps) on 16 vCPUs, summing to 91 s."]}}